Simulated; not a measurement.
{"formula": "Pd13Si2", "space_group": "P-1", "property": "orbital make-up of the electronic states", "method": {"name": "r²SCAN, with Löwdin's projections of the states", "program": "our DFT code", "known_error": "In our tests on 61 crystals, our DFT code and VASP agreed within 0.05 eV on a centre and 1 point on a share nine times in ten, but another choice of orbitals often changes a share by 10 to 60% of itself, and typically moves a centre by 0.1 eV, or by 0.3 for an early metal's d and 0.7 for a metal's p."}, "notes": ["Our DFT code projects the states on free atoms' orbitals, made orthogonal by Löwdin's method, and our own script averages over energy, so counts and shares are approximate.", "A shell's centre is the mean energy of the middle 80% of its filled states, over all its element's atoms, and its marks are the means around their 10% and 90% points. Its count includes its share of the bonds, so a formally empty shell has one too.", "Energies are from the Fermi level, and states are counted down to −12 eV, or −17 for Si 3p. A shell may have gaps between its marks, so its centre is a mean and needn't be a level. Weight in a distant band can pull a mark far out, and the centre too.", "Densities of states are of both spins, and are converged to about 5%, except beside narrow peaks and in dips. Those at the Fermi level are averaged over about 0.1 eV, so beside a steep edge they take in its tail.", "The rest of the states lies in shells that aren't named, such as most elements' outer s, or in no orbital, as between the atoms. Most metals' empty p shells aren't projected on, so their neighbours' counts and shares take in part of that weight."], "values": {"filled_shells": {"Pd 4d": {"electrons_per_atom": 9.3, "centre_eV": -2.65, "lower_mark_eV": -4.8, "upper_mark_eV": -0.6}, "Si 3p": {"electrons_per_atom": 2.5, "centre_eV": -4.72, "lower_mark_eV": -6.1, "upper_mark_eV": -1.5}}, "states_at_the_fermi_level_per_eV_per_atom": 0.53, "mean_states_per_eV_per_atom_in_ranges_from_the_fermi_level": {"−1.5 to 0 eV": 1.55, "−0.3 to 0 eV": 1.0, "0 to 0.3 eV": 0.42, "0 to 1.5 eV": 0.35}, "shares_at_the_fermi_level_percent": {"Pd 4d": 82, "Si 3p": 5, "the rest": 14}, "states_at_the_fermi_level_per_eV_per_atom_of_its_element": {"Pd 4d": 0.5, "Si 3p": 0.2}}, "structure": {"cell": {"a": 5.011, "b": 6.467, "c": 7.448, "alpha": 68.97, "beta": 79.75, "gamma": 81.07}, "sites": [["Pd", "1a", 0, 0, 0], ["Pd", "2i", 0.0469, 0.4291, 0.698], ["Pd", "2i", 0.2324, 0.1763, 0.2182], ["Pd", "2i", 0.2489, 0.5978, 0.9467], ["Pd", "2i", 0.2483, 0.0018, 0.6319], ["Pd", "2i", 0.456, 0.3814, 0.3972], ["Pd", "2i", 0.487, 0.7998, 0.1461], ["Si", "2i", 0.1761, 0.7834, 0.4293]], "relaxed_in": "r²SCAN", "starting_structure": "a calculated one from the Alexandria database"}, "ground_state": {"method": "r²SCAN", "program": "our DFT code", "energy_above_hull_meV_per_atom": 33, "magnetic_order": "none"}, "notes_on_the_results": {"notes": ["Within 1.5 eV of the Fermi level the density of states, per eV and atom and averaged over about 0.1 eV, is highest (1.86) at −0.60 eV. Within 1.5 eV of the Fermi level it is lowest (0.28) at the upper end of that range."]}, "run_times": {"this_property": ["Our DFT code, r²SCAN single point with density of states (15 atoms, 210 k-points, 1,540-point k-mesh for the density of states): 2.5 min on 16 vCPUs (AMD EPYC)."]}}